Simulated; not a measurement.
{"formula": "Rb2Cd3SnP4", "space_group": "Cm", "property": "relaxed structure and formation energy", "method": {"name": "r²SCAN+rVV10", "program": "dft"}, "notes": ["A learned potential took the relaxation's first steps, and DFT finished it. No distortion of lower symmetry was looked for, except any that an order of spins or orbitals brings, so the crystal may be unstable against one.", "The values with spin–orbit coupling rest on a further run, with no atom moved. All the others leave it out.", "The hull is built from a list of measured and predicted phases of these elements, in the same method. Most of those were relaxed by a learned potential and then loosely by DFT, which in a few left the potential's cell as it was.", "A label such as Rb1 counts that element's sites, in the structure's order.", "The formation energy is relative to bcc Rb, hcp Cd, grey Sn and black P (measured enthalpies usually start from red P or else from white P, which lies higher).", "Our list of phases has no other structure of this formula, so none was compared."], "caution": "Some of these results are doubtful; see the notes after them.", "structure": {"cell": {"a": 18.209, "b": 4.311, "c": 7.486, "beta": 114.27}, "sites": [["Rb", "2a", 0, 0, 0], ["Rb", "2a", 0.4976, 0, 0.4824], ["Cd", "2a", 0.1726, 0, 0.5128], ["Cd", "2a", 0.2978, 0, 0.9695], ["Cd", "2a", 0.6725, 0, 0.9847], ["Sn", "2a", 0.8077, 0, 0.4546], ["P", "2a", 0.1323, 0, 0.7943], ["P", "2a", 0.3547, 0, 0.6788], ["P", "2a", 0.6541, 0, 0.3111], ["P", "2a", 0.8559, 0, 0.1817]], "relaxed_in": "r²SCAN+rVV10", "before_relaxation": {"source": "a calculated one, made by putting other elements into a structure from the Materials Project or the Crystallography Open Database and relaxing it with the learned potential PET-OMat", "space_group": "Cm", "cell": {"a": 18.478, "b": 4.386, "c": 7.597, "beta": 114.2}, "sites": [["Rb", "2a", 0, 0, 0], ["Rb", "2a", 0.4977, 0, 0.4859], ["Cd", "2a", 0.1751, 0, 0.5171], ["Cd", "2a", 0.2967, 0, 0.9755], ["Cd", "2a", 0.6721, 0, 0.9879], ["Sn", "2a", 0.8077, 0, 0.4582], ["P", "2a", 0.1326, 0, 0.7965], ["P", "2a", 0.3527, 0, 0.6783], ["P", "2a", 0.6555, 0, 0.3159], ["P", "2a", 0.8551, 0, 0.1839]]}}, "values": {"formation_energy_eV_per_atom": -0.36, "energy_above_hull_meV_per_atom": 1, "cohesive_energy_eV_per_atom": 2.69, "band_gap_eV": 0.0, "states_at_fermi_level_per_eV_per_atom": 0.04, "unenhanced_sommerfeld_coefficient_mJ_per_K2_per_mol_of_atoms": 0.09, "density_g_per_cm3": 4.65, "volume_Å3_per_atom": 26.79, "magnetic_order": "none", "formation_energy_with_spin_orbit_eV_per_atom": -0.359, "band_gap_with_spin_orbit_eV": 0.0, "states_at_fermi_level_with_spin_orbit_per_eV_per_atom": 0.04, "dimensions_of_bonding": 3, "is_polar": true, "nearest_neighbours_Å": {"Cd–P": 2.5, "Sn–P": 2.53, "Rb–P": 3.35}, "neighbours": {"Rb1": "6 P at 3.35 to 3.55 Å [RbP₆ octahedron, angles 75 to 106°]", "Rb2": "6 P at 3.38 to 3.57 Å [RbP₆ octahedron, angles 78 to 105°]", "Cd1": "4 P (1 at 2.50, 2 at 2.57 and 1 at 3.03 Å) and 1 Cd at 3.24 Å [CdP₄ tetrahedron, uneven bonds, angles 96 to 119°]", "Cd2": "4 P (2 at 2.63, 1 at 2.75 and 1 at 2.77 Å) and 3 Cd (2 at 3.17 and 1 at 3.24 Å) [CdP₄ tetrahedron]", "Cd3": "4 P (2 at 2.52, 1 at 2.60 and 1 at 3.05 Å) and 2 Cd at 3.17 Å [CdP₄ tetrahedron, uneven bonds, angles 95 to 118°]", "Sn": "4 P (1 at 2.53, 1 at 2.55 and 2 at 2.65 Å) [SnP₄ tetrahedron, angles 106 to 112°]", "P1": "4 Cd (1 at 2.50, 2 at 2.52 and 1 at 2.75 Å) and 3 Rb (1 at 3.35 and 2 at 3.38 Å)", "P2": "2 Sn at 2.65 Å, 2 Cd at 2.77 and 3.03 Å and 3 Rb (1 at 3.47 and 2 at 3.49 Å)", "P3": "1 Sn at 2.55 Å, 3 Cd (2 at 2.57 and 1 at 2.60 Å) and 3 Rb (2 at 3.55 and 1 at 3.57 Å)", "P4": "1 Sn at 2.53 Å, 3 Cd (2 at 2.63 and 1 at 3.05 Å) and 3 Rb (2 at 3.41 and 1 at 3.42 Å)"}, "shortest_distances_of_other_pairs_Å": {"Cd–Sn": 3.36, "Rb–Cd": 3.78}, "lowest_mixture_of_other_formulas": [{"formula": "Rb2Cd5P4", "space_group": "Cmcm", "share_of_atoms": 0.614, "formation_energy_eV_per_atom": -0.35, "structure_is_by_analogy": true}, {"formula": "Rb3P7", "space_group": "P4_1", "share_of_atoms": 0.233, "formation_energy_eV_per_atom": -0.508, "structure_is_by_analogy": true}, {"formula": "Rb4Cd3Sn20", "space_group": "Pm-3n", "share_of_atoms": 0.126, "formation_energy_eV_per_atom": -0.188, "structure_is_by_analogy": true}, {"formula": "CdSnP2", "space_group": "I-42d", "share_of_atoms": 0.028, "formation_energy_eV_per_atom": -0.164, "structure_is_from": "the Materials Project"}], "energy_above_that_mixture_meV_per_atom": 1}, "notes_on_the_results": {"notes": ["The states at the Fermi level are averaged over about 0.1 eV. Its bands overlap so little that this average may be what gives it most of them, so they and the Sommerfeld coefficient are only rough.", "Through its 4 P, Cd1 shares edges with 1 Cd and 2 Sn, and corners with 6 Cd (Cd–P–Cd 111 to 121°). Through its 4 P, Cd2 shares edges with 3 Cd, and corners with 2 Cd (Cd–P–Cd 110°) and 4 Sn. Through its 4 P, Cd3 shares edges with 2 Cd and 1 Sn, and corners with 6 Cd (Cd–P–Cd 111 to 121°). Through its 4 P, Sn shares edges with 3 Cd, and corners with 4 Cd and 2 Sn (Sn–P–Sn 109°). That count leaves out Rb.", "The relaxed crystal is itself among the listed phases, one built by analogy with a form of Rb₂Cd₃SnAs₄.", "No lower state came from starting with parallel spins.", "It has no gap, as the valence and conduction bands overlap, by at least 0.06 eV.", "With spin–orbit coupling it has no gap, as the valence and conduction bands overlap by at least 0.05 eV. Without it there is none, as they overlap by at least 0.06 eV. The two overlaps come from different k-points, so a change in them needn't all be the coupling's.", "Its bands, in r²SCAN+rVV10, touch or overlap only slightly, and that functional can close a real gap."], "on_the_method": {"known_error": "On compounds with a large volume per atom in our tests, it missed measured formation enthalpies by 0.06 eV per atom and volumes by 1.7% on average. Its competing phases and elements may have used any of our builds. Put on one zero, their energies agreed within 0.13 meV per atom in nine of ten, but about one magnetic run in fifty ended in another state."}}, "run_times": {"relaxation_and_ground_state": ["The learned potential PET-MAD, first guess at the structure, which DFT may not use (10 atoms): 15 s on 4 vCPUs (AMD EPYC).", "r²SCAN+rVV10 single point, 2 runs (10 atoms): 22 s (135 k-points, light settings) and 31 s (36 k-points, spin-polarised) on 4 vCPUs (Intel Xeon).", "r²SCAN+rVV10 single point, 3 runs (10 atoms): from 12 s to 29 s (both of those: 135 k-points, spin-polarised, light settings) on 16 vCPUs (Intel Xeon), summing to 63 s.", "r²SCAN+rVV10 relaxation (10 atoms, 135 k-points, 6 steps): 34 s on 16 vCPUs (Intel Xeon).", "r²SCAN+rVV10 single point with band energies, 3 runs (10 atoms, 200 k-points): from 11 s (bands at 10 k-points) to 26 s (bands at 241 k-points) on 16 vCPUs, summing to 59 s.", "r²SCAN+rVV10 single point with density of states (10 atoms, 80 k-points, 640-point k-mesh for the density of states): 19 s on 16 vCPUs (AMD EPYC).", "r²SCAN+rVV10+SOC single point with density of states (10 atoms, 80 k-points, 640-point k-mesh for the density of states): 3.6 min on 16 vCPUs (Intel Xeon).", "r²SCAN+rVV10+SOC single point with band energies (10 atoms, 80 k-points, bands at 13 k-points): 28 s on 16 vCPUs (Intel Xeon).", "Together these used 1.9 vCPU-hours."]}}